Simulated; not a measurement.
{"formula": "Mg3ZnO4", "space_group": "Cm", "property": "Seebeck coefficient against doping and temperature", "of": {"carriers": "holes"}, "method": {"name": "Boltzmann equation at a constant relaxation time, on r²SCAN's bands with spin–orbit coupling", "program": "The DFT code and BoltzTraP2 26.3.1"}, "notes": ["BoltzTraP2 interpolated the bands from 281 k-points that symmetry leaves distinct, and misses further points near the edges by about 1 meV.", "Each mass is that of one parabolic band with as many holes and the same conductivity or Seebeck coefficient.", "The values without an axis are for grains of all orientations side by side. In so low a symmetry the axes are the conductivity's principal ones, which are found anew at each doping and temperature.", "While one sign of carrier conducts, the coefficient depends on how the relaxation time changes with energy, and not on its length. The second set of values has scattering in proportion to the density of states, which in doped crystals missed measurements by more, nearly always falling short, and sometimes had the wrong sign.", "Doping only moves the Fermi level in the static crystal's bands, which is crude at 10²¹ per cm³. Phonon drag and polarons are left out, and whether the crystal can be so doped or so heated isn't calculated.", "The remaining notes are on the crystal's structure and ground state.", "The gap in r²SCAN is typically 20 to 30% too narrow, by our tests."], "caution": "Some of these results are doubtful; see the notes after them.", "values": {"net_doping_per_cm3": [1e+18, 1e+19, 1e+20, 1e+21], "seebeck_coefficient_microvolt_per_K": {"300 K": [732, 534, 339, 155], "600 K": [813, 615, 417, 223], "900 K": [855, 657, 458, 262]}, "seebeck_coefficient_with_scattering_by_density_of_states_microvolt_per_K": {"300 K": [627, 430, 244, 109], "600 K": [756, 558, 362, 180], "900 K": [817, 619, 421, 230]}, "seebeck_coefficient_by_axis_microvolt_per_K": {"best conducting": {"300 K": [757, 559, 360, 162], "600 K": [818, 619, 421, 224], "900 K": [854, 655, 457, 259]}, "second": {"300 K": [680, 483, 292, 133], "600 K": [795, 597, 400, 214], "900 K": [851, 652, 455, 262]}, "third": {"300 K": [728, 530, 334, 151], "600 K": [820, 622, 424, 232], "900 K": [868, 670, 472, 275]}}, "conductivity_over_relaxation_time_1e18_per_ohm_m_s": {"300 K": [0.0098, 0.098, 0.96, 9.0], "600 K": [0.008, 0.08, 0.8, 7.6], "900 K": [0.0069, 0.069, 0.69, 6.7]}, "conductivity_over_relaxation_time_by_axis_1e18_per_ohm_m_s": {"best conducting": {"300 K": [0.017, 0.17, 1.8, 18], "600 K": [0.016, 0.16, 1.6, 15], "900 K": [0.014, 0.14, 1.4, 13]}, "second": {"300 K": [0.0081, 0.081, 0.76, 5.6], "600 K": [0.0051, 0.051, 0.5, 4.5], "900 K": [0.0042, 0.042, 0.42, 4.0]}, "third": {"300 K": [0.0037, 0.037, 0.37, 3.3], "600 K": [0.0031, 0.031, 0.3, 2.9], "900 K": [0.0028, 0.028, 0.28, 2.7]}}, "fermi_level_below_the_valence_band_top_eV": {"300 K": [-0.15, -0.09, -0.03, 0.05], "600 K": [-0.36, -0.24, -0.12, 0.01], "900 K": [-0.6, -0.42, -0.24, -0.05]}, "conductivity_mass_in_electron_masses": {"300 K": [2.9, 2.9, 2.9, 3.1], "600 K": [3.5, 3.5, 3.5, 3.7], "900 K": [4.1, 4.1, 4.1, 4.2]}, "seebeck_mass_in_electron_masses": {"300 K": [6.4, 6.4, 6.4, 6.4], "600 K": [5.9, 5.9, 5.9, 5.8], "900 K": [5.5, 5.5, 5.5, 5.4]}, "highest_power_factor_over_relaxation_time_1e10_W_per_m_K2_s": {"300 K": 22, "600 K": 38, "900 K": 46}, "doping_at_that_power_factor_per_cm3": {"300 K": 9e+20, "600 K": 1e+21, "900 K": 1e+21}, "seebeck_coefficient_at_that_power_factor_microvolt_per_K": {"300 K": 164, "600 K": 223, "900 K": 262}, "gap_of_these_bands_eV": 3.21}, "structure": {"cell": {"a": 11.656, "b": 3.274, "c": 5.655, "beta": 119}, "sites": [["Mg", "2a", 0, 0, 0], ["Mg", "2a", 0.2488, 0, 0.915], ["Mg", "2a", 0.498, 0, 0.5028], ["Zn", "2a", 0.7461, 0, 0.4172], ["O", "2a", 0.0554, 0, 0.723], ["O", "2a", 0.3032, 0, 0.3046], ["O", "2a", 0.5503, 0, 0.2197], ["O", "2a", 0.8053, 0, 0.8086]], "relaxed_in": "r²SCAN", "starting_structure": "an ordered model of a disordered alloy, made by putting other elements into a structure from the Materials Project or the Crystallography Open Database and relaxing it with the learned potential PET-OMat"}, "ground_state": {"method": "r²SCAN", "program": "dft", "energy_above_hull_meV_per_atom": 82, "magnetic_order": "none"}, "notes_on_the_results": {"notes": ["The bands have a gap of 3.21 eV, against a gap of 3.21 eV without spin–orbit coupling.", "Within 0.3 eV of their top, the valence bands have maxima at Γ (one valley), at Γ (one valley, 0.03 eV lower) and at Γ (one valley, 0.14 eV lower).", "The highest power factor is sought among the dopings of 10¹⁷ to 10²¹ per cm³ that give the coefficient the carriers' own sign, and leave the Fermi level within 0.5 eV of the gap. At 600 and 900 K it is still rising at one of those limits.", "The remaining notes are on the crystal's structure and ground state.", "Another structure of this formula, one from the Materials Project in space group Pm-3m, lies 60 meV per atom below the crystal."], "on_the_method": {"known_error": "In our only tests with gaps over 1 eV in r²SCAN, on three oxides and TiCoSb, whose gaps reach 2.2 eV, it fell short of all 14 measured coefficients, typically by a third."}}, "run_times": {"this_property": ["r²SCAN+SOC single point with band energies, 3 runs (8 atoms, 96 k-points): from 6 s (bands at 48 k-points) to 14 s (bands at 112 k-points) on 16 vCPUs (AMD EPYC), summing to 32 s.", "BoltzTraP2, band interpolation and Boltzmann transport (8 atoms, 16 bands, 281 irreducible k-points): 18 s on 4 vCPUs (AMD EPYC).", "BoltzTraP2, band interpolation and search for valleys (8 atoms, 16 bands, 281 irreducible k-points): 8 s on 4 vCPUs (AMD EPYC).", "Together these used 10 vCPU-minutes."]}}